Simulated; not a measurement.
{"formula": "Y4RuCu3", "space_group": "P4/mmm", "property": "vacancy", "of": {"defect": "Y vacancy", "site": ["Y", "2g", 0, 0, 0.3739], "charge": 0}, "method": {"name": "r²SCAN supercell, relaxed in a fixed cell", "program": "dft", "known_error": "In 25 pure metals the vacancy's energy was 0.3 eV from the measured one on average and up to 1.1 eV off; no alloy or metallic compound was checked, and of magnetic compounds only two oxides, whose O vacancies were 0.3 and 0.9 eV too high."}, "notes": ["It is in a supercell of 64 atoms that repeats every 9.7 Å.", "In the compound the chemical potential of Y is at most its element's, and wherever it is lower, the vacancy costs less by as much.", "An element's sites are numbered in the order in which the structure lists them."], "values": {"formation_energy_with_its_atom_put_in_its_element_eV": 2.02, "the_same_with_no_atom_moved_eV": 2.69, "element_as": "hcp Y (space group P6_3/mmc, ferromagnetic in r²SCAN, unlike the real metal; the moments lower that metal by about 40 meV per Y atom)", "change_of_net_moment_muB": 0.0}, "structure": {"cell": {"a": 3.439, "c": 13.861}, "sites": [["Y", "2g", 0, 0, 0.1194], ["Y", "2g", 0, 0, 0.3739], ["Ru", "1c", 0.5, 0.5, 0], ["Cu", "1d", 0.5, 0.5, 0.5], ["Cu", "2h", 0.5, 0.5, 0.2495]], "relaxed_in": "r²SCAN", "starting_structure": "a calculated one from the Alexandria database"}, "ground_state": {"method": "r²SCAN", "program": "dft", "energy_above_hull_meV_per_atom": 13, "magnetic_order": "none"}, "notes_on_the_results": {"notes": ["Of the sites that DFT relaxed, the cheapest is Y2. The energy with no atom moved is rough, since it adds the gain by relaxing as found on the relaxation's coarser k-points.", "Relaxing moves the nearest atoms: 8 Cu by 0.27 Å outwards on average; 6 Y by 0.14 to 0.35 Å inwards.", "The final run's finer k-points raised the vacancy's energy by 0.10 eV, which is included. A learned potential (PET-OMat) gave DFT its first guesses, and found no other low minimum by pushing the atoms around this vacancy. From the undistorted crystal, DFT reached the same energy. Also relaxed: Y1, 1.13 eV higher (its largest move is Y's 0.39 Å). That comparison is only on the relaxation's coarser k-points."]}, "run_times": {"this_property": ["The learned potential PET-OMat, relaxations of a supercell with a vacancy (63 atoms, 2 defect positions): 50 s on 16 vCPUs (Intel Xeon).", "r²SCAN relaxation in a fixed cell, 5 runs (18 k-points): from 43 s (63 atoms, 6 steps) to 68 s (63 atoms, 5 steps) on 16 vCPUs, summing to 4.6 min.", "r²SCAN single point, 11 runs (63 atoms): from 48 s to 3.1 min (both of those: 18 k-points, spin-polarised) on 16 vCPUs, summing to 15 min.", "r²SCAN single point, 2 runs (8 atoms): 10 s (144 k-points) and 23 s (864 k-points) on 4 vCPUs (Intel Xeon).", "Together these used 5.5 vCPU-hours.", "Its runs, timed or not, include those on the perfect crystal, but not any shared ones behind its element's energy."]}}